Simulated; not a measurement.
{"formula": "TiPt3Al2", "space_group": "P-3m1", "property": "Bader charges", "method": {"name": "r²SCAN, with Bader's analysis of the density", "program": "our DFT code", "known_error": "In our tests on over 100 crystals, our DFT code's and VASP's mean charges of an element differed by 0.01 e in the median, and by about 0.3 e at most, in perchlorates, where our DFT code's match a calculation with all the electrons."}, "notes": ["Sites are numbered by element in the order of the structure's list, and are given only where an element's atoms differ by 0.05 e or more.", "A Bader charge is not an oxidation state: in a salt it's usually smaller, and in an alloy it also counts how the atoms share the space.", "Our own script averages the atoms' charges, and gives any maximum of the density on a bond between two like atoms of a non-metal or metalloid to those atoms.", "Electrons between the atoms, as in an electride, count as an atom's unless the density has a maximum there.", "The values leave out spin–orbit coupling."], "structure": {"cell": {"a": 4.326, "c": 11.119}, "sites": [["Ti", "2d", "1/3", "2/3", 0.169], ["Pt", "2c", 0, 0, 0.2764], ["Pt", "2d", "1/3", "2/3", 0.423], ["Pt", "2d", "1/3", "2/3", 0.9316], ["Al", "1a", 0, 0, 0], ["Al", "1b", 0, 0, 0.5], ["Al", "2d", "1/3", "2/3", 0.672]], "relaxed_in": "r²SCAN", "starting_structure": "a calculated one from the Alexandria database"}, "values": {"mean_charges_e": {"Ti": 1.61, "Pt": -1.94, "Al": 2.1}, "charges_of_unlike_sites_e": {"Pt1": -2.16, "Pt2": -1.76, "Pt3": -1.89, "Al1": 2.04, "Al2": 2.23, "Al3": 2.07}, "mean_basin_volumes_Å3": {"Ti": 9.3, "Pt": 23.4, "Al": 5.3}}, "ground_state": {"method": "r²SCAN", "program": "our DFT code", "energy_above_hull_meV_per_atom": 80, "magnetic_order": "none"}, "run_times": {"this_property": ["Our DFT code, r²SCAN single point with Bader charges (12 atoms, 576 k-points): 17 s on 4 vCPUs (AMD EPYC)."]}}